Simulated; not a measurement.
{"formula": "MgHfPd2Bi2", "space_group": "I-42d", "property": "plasma frequency and Fermi velocity", "method": {"name": "r²SCAN", "program": "The DFT code and BoltzTraP2 26.3.1", "known_error": "In our tests on 28 metals, its plasma frequencies missed the measured ones by 13% in the median and were mostly too high, most of all in the magnets Fe and FeSn, at 1.7 and 2.6 times the measured."}, "notes": ["BoltzTraP2 interpolated the bands from 1221 irreducible k-points. The sums over the Fermi surface are at 300 K, without spin–orbit coupling. The plasma frequency is Drude's, unscreened. All electrons are taken to have one mean free path λ, which isn't calculated. Correlations that make electrons heavier are left out."], "caution": "Some of these results are doubtful; see the notes after them.", "values": {"plasma_frequency_eV": 0.32, "rms_fermi_velocity_1e5_m_per_s": 2.43, "resistivity_times_mean_free_path_1e-16_ohm_m2": null, "lowest_plasma_frequency_eV": 0.26, "highest_plasma_frequency_eV": 0.35, "resistivity_times_mean_free_path_along_best_axis_1e-16_ohm_m2": null, "resistivity_times_mean_free_path_along_worst_axis_1e-16_ohm_m2": null}, "structure": {"cell": {"a": 6.45, "c": 12.976}, "sites": [["Mg", "4a", 0, 0, 0], ["Hf", "4b", 0, 0, 0.5], ["Pd", "8d", 0.2656, 0.25, 0.125], ["Bi", "8c", 0, 0, 0.2449]], "relaxed_in": "r²SCAN", "starting_structure": "a calculated one from the Open Quantum Materials Database"}, "ground_state": {"method": "r²SCAN", "program": "dft", "energy_above_hull_meV_per_atom": 0, "magnetic_order": "none"}, "notes_on_the_results": {"notes": ["The plasma frequency is 0.35 eV in the ab plane and 0.26 along c, with a root mean square of 0.32. On their own k-mesh, these sums have 0.015 states per eV and atom at the Fermi level.", "The resistivity times λ is 1100 × 10⁻¹⁶ Ω m² in the ab plane and 1900 along c, with a harmonic mean of 1300. A product of over 999 isn't given as a value, since it is only rough, and the k-mesh's noise can make it far too low.", "In this method it has few carriers, whose number rests on a slight overlap of the bands, so these figures are only rough.", "The remaining notes are on the crystal's structure and ground state.", "The ground state's bands, in r²SCAN, touch or overlap only slightly, and that functional can close a real gap."]}, "run_times": {"this_property": ["r²SCAN single point with band energies (12 atoms, 5×5×5 k-mesh, bands at 30 k-points): 44 s on 4 vCPUs (AMD EPYC).", "r²SCAN single point with band energies, 8 runs (12 atoms, 5×5×5 k-mesh): from 22 s (bands at 84 k-points) to 2.2 min (bands at 1,221 k-points) on 16 vCPUs (AMD EPYC), summing to 7.0 min.", "BoltzTraP2, band interpolation and Boltzmann transport, 5 runs (12 atoms, 4 bands): from 3 s (30 irreducible k-points) to 10 s (1,221 irreducible k-points) on 4 vCPUs (AMD EPYC), summing to 23 s.", "Together these used 1.9 vCPU-hours."]}}